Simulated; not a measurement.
{"formula": "Sr5Ga4", "space_group": "C2/m", "property": "plasma frequency and Fermi velocity", "method": {"name": "r²SCAN", "program": "The DFT code and BoltzTraP2 26.3.1", "known_error": "In our tests on 28 metals, its plasma frequencies missed the measured ones by 13% in the median and were mostly too high, most of all in the magnets Fe and FeSn, at 1.7 and 2.6 times the measured."}, "notes": ["BoltzTraP2 interpolated the bands from 1593 irreducible k-points. The sums over the Fermi surface are at 300 K, without spin–orbit coupling. The plasma frequency is Drude's, unscreened. All electrons are taken to have one mean free path λ, which isn't calculated. Correlations that make electrons heavier are left out."], "structure": {"cell": {"a": 11.384, "b": 4.965, "c": 11.23, "beta": 112.09}, "sites": [["Sr", "2a", 0, 0, 0], ["Sr", "4i", 0.1102, 0, 0.3991], ["Sr", "4i", 0.2429, 0, 0.8241], ["Ga", "4i", 0.4078, 0, 0.3848], ["Ga", "4i", 0.4503, 0, 0.1782]], "relaxed_in": "r²SCAN", "starting_structure": "a calculated one from the Alexandria database"}, "values": {"plasma_frequency_eV": 2.02, "rms_fermi_velocity_1e5_m_per_s": 2.99, "resistivity_times_mean_free_path_1e-16_ohm_m2": 38.9, "lowest_plasma_frequency_eV": 1.56, "highest_plasma_frequency_eV": 2.63, "resistivity_times_mean_free_path_along_best_axis_1e-16_ohm_m2": 23.0, "resistivity_times_mean_free_path_along_worst_axis_1e-16_ohm_m2": 63.2}, "ground_state": {"method": "r²SCAN", "program": "dft", "energy_above_hull_meV_per_atom": 51, "magnetic_order": "none"}, "notes_on_the_results": {"notes": ["The plasma frequency is 2.63 eV along b, 1.68 at 18° from c and 1.56 at 18° from the normal to the bc plane, with a root mean square of 2.02. On their own k-mesh, these sums have 0.57 states per eV and atom at the Fermi level.", "The resistivity times λ is 23.0 × 10⁻¹⁶ Ω m² along b, 56.1 at 12° from [10−1] and 63.2 at 11° from [101], with a harmonic mean of 38.9."]}, "run_times": {"this_property": ["r²SCAN single point with band energies, 7 runs (9 atoms, 192 k-points): from 13 s (bands at 72 k-points) to 41 s (bands at 1,593 k-points) on 16 vCPUs (AMD EPYC), summing to 2.5 min.", "BoltzTraP2, band interpolation and Boltzmann transport, 4 runs (9 atoms): from 2 s (5 bands, 72 irreducible k-points) to 10 s (6 bands, 1,593 irreducible k-points) on 4 vCPUs, summing to 18 s.", "Together these used 41 vCPU-minutes."]}}